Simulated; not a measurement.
{"material": "amorphous SiO₂/largely crystalline HfO₂ with an oxide layer of 50% Dy and 50% Sn", "family": "dipole layers between amorphous silica and largely crystalline hafnia", "design": {"dopant": "Sn", "codopant": "Dy", "share": 50}, "added_cations_1e14_per_cm2": {"Dy": 3.63, "Sn": 3.63}, "method": "Learned potentials made this structure. NEP89 quenched the two films, and PET-MAD relaxed them, and then, with every mass set to 25 u, melted the middle of the stack at 5000 K, held it at 3200 K for 4.5 ps, cooled it to 1400 K in 9 ps and then to 100 K, and relaxed it. r²SCAN in our DFT code at 500 eV (PAW, Γ point, dipole correction) then relaxed it for up to 12 steps, towards 0.12 eV/Å. Atoms tagged 0 stayed where the potentials put them, and those tagged 2 moved as one body. The undoped stacks' and crystalline oxides' values were calculated beforehand in our DFT code, with the same PAW files. A threshold shift is the vacuum step of a blank, which is the same stack with a layer of HfO₂, less this stack's. The learned potential is poor for open 4f shells, so it melted Y in place of Dy, and only the DFT relaxation tells the two apart. There Dy is trivalent, with its 4f electrons held in the core, so their levels are left out of the gap.", "check_against_measurements": "This method missed its check: for six elements, differences between mean shifts were 0.32 V off, where 0.25 was allowed and predicting no change gives 0.44. That supports a large change's direction, and not its size. The other quantities are unchecked. Measured with Dy alone, in other stacks: about −0.25 V from a 1 nm cap, of which an unknown share reached the interface (Van Elshocht et al., Journal of Vacuum Science and Technology B 27, 209, 2009). No measured shift was compared for Sn.", "limits": "There is no silicon channel, gate metal or fixed charge, and the layer was put at the interface by hand. The potentials have no explicit long-range electrostatics. PET-MAD's energies favour large dipoles more than r²SCAN's do, so it probably exaggerates differences between layers. The slab's free faces can set its gap. The melt's height is fixed by an assumed volume for each oxide, which the added thickness mostly repeats.", "note": "This is one small glass. Its step scatters from glass to glass by 0.6 to 1.2 V, depending on the layer, so only the mean of many is a prediction. A state's shares are as our DFT code divides it among the atoms, and another division would give other shares.", "caution": "Some of these results are doubtful; see the notes after them.", "zero_of_the_shifts": "The blank only adds HfO₂ to HfO₂, which should shift nothing, yet its vacuum step lies 0.26 ± 0.05 V from that of the stack with no layer, for an unknown cause. So the zero of these shifts is unsure by about that much, and those from the blank were mostly more negative than the measured ones. This layer's mean shift is negative from the blank and positive from the stack with no layer, so the calculation doesn't show which way it moves a threshold.", "threshold_shift_of_all_cells_V": {"mean": -0.231, "standard_error": 0.069, "cells": 121, "mean_from_the_stack_with_no_layer": 0.03}, "r2SCAN": {"vacuum_step_hafnia_less_silica_eV": -2.065, "slab_gap_eV": 3.896, "highest_filled_state_shares": {"O": 0.95, "Si": 0.02, "Hf": 0.01, "Sn": 0.01, "Dy": 0.01}, "lowest_empty_state_shares": {"O": 0.6, "Si": 0.02, "Hf": 0.09, "Sn": 0.26, "Dy": 0.03}, "threshold_shift_V": 0.274, "largest_force_left_eV_per_angstrom": 0.299, "dopants": {"Dy": {"effective_coordination_number": 5.15, "oxygen_bond_angstrom": 2.249, "share_of_its_oxygens_on_Si": 0.28, "share_of_its_oxygens_on_Hf": 0.72}, "Sn": {"effective_coordination_number": 4.88, "oxygen_bond_angstrom": 2.009, "share_of_its_oxygens_on_Si": 0.25, "share_of_its_oxygens_on_Hf": 0.8}}, "Si_O_Si_bridges": 42, "oxygens_on_one_Si": 12, "O_O_bonds": 0}, "structure_from_the_learned_potentials": {"cell_angstrom": [10.5, 10.5, 29.0], "elements": "O O Si O Si O Si O O O O Si O Si O O Si O O O O O O Si O O O O Si O O O Si Si Si O O Si O O Si O Si O O Si Si O O Si O Si Si O Si Si O O O O O O O O O O O Si O O Si Si Hf O O Hf O Hf Hf O O O O O O Hf O Hf O O O O O Hf Hf O Hf Hf O O Hf Hf O O Hf Hf Hf O O Hf O Hf O O O O O O Hf Hf O O O Hf O Hf O O O O O O O O O O O O Hf O O O Hf Hf Sn O O O Dy Sn O O O O Dy O O Dy O Sn O O Dy O O Sn", "tags": "1110001100010010101011111100111101111010010011000101000010111001101101012222221122122222112122221221112112112121112222121212112111211111211211211111111111111111111111", "positions_angstrom": [[6.558, 3.018, 10.23], [2.562, 5.202, 9.912], [9.076, 3.802, 12.461], [10.055, 2.446, 8.889], [4.059, 4.326, 5.938], [10.076, 6.903, 7.73], [2.145, 6.557, 10.728], [7.921, 2.695, 12.342], [9.13, 8.247, 5.852], [6.52, 6.773, 7.693], [8.006, 0.011, 5.784], [4.951, 7.917, 11.107], [5.602, 4.932, 5.873], [1.937, 6.441, 5.631], [1.39, 7.495, 9.647], [5.473, 0.71, 6.521], [8.081, 9.126, 13.464], [7.048, 4.171, 7.925], [6.847, 9.112, 14.499], [9.766, 10.467, 7.637], [8.826, 0.225, 9.971], [5.352, 8.104, 9.565], [1.754, 2.249, 10.016], [3.147, 1.692, 9.393], [5.177, 5.217, 9.449], [8.324, 7.725, 12.555], [3.003, 5.303, 5.093], [2.064, 6.485, 7.256], [9.485, 0.003, 11.416], [5.556, 3.872, 12.596], [4.035, 3.02, 9.484], [6.881, 6.417, 15.034], [3.913, 1.186, 6.365], [7.608, 6.724, 11.326], [6.621, 4.435, 9.486], [4.92, 9.311, 11.909], [6.026, 6.89, 11.857], [9.46, 9.825, 6.147], [7.626, 5.398, 10.305], [7.665, 1.368, 7.978], [1.809, 9.397, 5.888], [7.832, 7.792, 10.008], [6.841, 5.403, 6.87], [6.835, 9.361, 7.897], [10.492, 9.248, 11.531], [0.233, 2.49, 10.428], [6.793, 7.977, 8.752], [0.389, 10.054, 5.363], [3.007, 0.001, 5.655], [4.354, 0.347, 11.893], [3.948, 2.685, 5.646], [3.77, 4.537, 9.034], [1.074, 7.456, 8.091], [0.328, 6.162, 5.326], [9.141, 1.09, 8.653], [9.542, 6.713, 6.204], [3.337, 0.619, 13.096], [3.537, 4.511, 7.419], [3.71, 0.555, 10.384], [5.673, 1.29, 12.023], [10.191, 3.803, 11.26], [3.166, 1.264, 7.81], [1.465, 8.93, 7.451], [9.584, 3.782, 14.036], [3.503, 7.223, 11.307], [2.218, 7.992, 5.126], [1.503, 8.914, 14.388], [6.36, 2.723, 11.818], [8.254, 5.712, 6.09], [10.378, 1.357, 11.554], [6.946, 0.243, 7.027], [3.238, 7.158, 16.542], [9.921, 8.783, 23.47], [2.917, 2.285, 21.901], [8.166, 4.689, 23.897], [8.169, 0.875, 22.382], [9.915, 2.288, 21.898], [4.668, 0.875, 22.385], [6.477, 2.495, 19.774], [8.24, 1.082, 20.192], [2.917, 7.533, 21.885], [1.169, 9.927, 23.902], [8.047, 8.839, 19.906], [8.172, 9.932, 23.903], [9.919, 5.006, 22.082], [6.419, 8.784, 23.474], [6.417, 10.26, 22.093], [1.17, 6.121, 22.365], [6.33, 9.138, 18.02], [8.223, 3.68, 19.9], [4.665, 9.931, 23.907], [4.807, 8.908, 19.946], [9.924, 7.534, 21.882], [2.919, 3.539, 23.483], [6.418, 3.542, 23.478], [8.166, 2.246, 23.854], [2.936, 2.707, 19.701], [9.917, 3.54, 23.48], [9.92, 10.26, 22.086], [4.696, 1.101, 20.165], [6.56, 8.138, 16.221], [8.21, 5.014, 18.298], [4.67, 2.244, 23.858], [4.777, 3.609, 19.727], [6.382, 7.63, 19.683], [1.169, 0.874, 22.38], [0.053, 8.498, 15.974], [8.093, 6.31, 20.171], [1.168, 7.485, 23.841], [9.75, 7.588, 19.796], [1.169, 4.683, 23.898], [9.698, 2.694, 16.132], [2.697, 9.287, 18.765], [4.758, 6.388, 20.262], [6.419, 5.007, 22.077], [8.171, 7.491, 23.836], [6.414, 2.286, 21.898], [2.92, 5.004, 22.084], [3.179, 7.666, 19.847], [8.169, 6.124, 22.363], [9.743, 6.422, 18.168], [4.67, 4.688, 23.899], [6.675, 3.573, 17.92], [2.918, 8.782, 23.473], [1.058, 1.113, 20.226], [8.236, 10.208, 18.453], [1.164, 2.24, 23.855], [8.616, 4.622, 16.262], [10.281, 6.788, 14.627], [9.832, 1.216, 18.046], [6.421, 7.537, 21.884], [4.396, 8.3, 16.345], [1.139, 3.714, 20.01], [10.245, 9.248, 18.825], [6.516, 1.069, 18.266], [6.604, 6.454, 17.917], [4.672, 7.49, 23.836], [0.871, 2.018, 15.479], [4.546, 10.424, 18.492], [2.918, 10.258, 22.089], [1.214, 6.74, 20.087], [4.661, 0.729, 16.422], [4.669, 6.123, 22.363], [9.944, 2.528, 19.756], [6.176, 2.044, 16.383], [2.837, 3.903, 18.037], [8.362, 5.346, 12.56], [3.769, 5.886, 15.688], [2.428, 0.504, 15.012], [1.174, 0.114, 18.463], [8.54, 8.808, 16.788], [8.218, 10.363, 12.438], [1.606, 7.268, 16.604], [10.009, 3.73, 17.989], [1.209, 5.252, 18.306], [9.494, 9.161, 14.284], [2.859, 1.254, 18.277], [5.21, 5.209, 14.142], [3.377, 6.586, 18.121], [0.402, 8.019, 12.999], [1.102, 10.06, 16.571], [1.148, 6.457, 12.009], [4.763, 4.781, 17.702], [5.307, 3.676, 15.675], [8.024, 1.633, 15.877], [8.708, 5.628, 14.573]]}, "structure_after_r2SCAN": {"cell_angstrom": [10.5, 10.5, 29.0], "elements": "O O Si O Si O Si O O O O Si O Si O O Si O O O O O O Si O O O O Si O O O Si Si Si O O Si O O Si O Si O O Si Si O O Si O Si Si O Si Si O O O O O O O O O O O Si O O Si Si Hf O O Hf O Hf Hf O O O O O O Hf O Hf O O O O O Hf Hf O Hf Hf O O Hf Hf O O Hf Hf Hf O O Hf O Hf O O O O O O Hf Hf O O O Hf O Hf O O O O O O O O O O O O Hf O O O Hf Hf Sn O O O Dy Sn O O O O Dy O O Dy O Sn O O Dy O O Sn", "tags": "1110001100010010101011111100111101111010010011000101000010111001101101012222221122122222112122221221112112112121112222121212112111211111211211211111111111111111111111", "positions_angstrom": [[6.963, 2.973, 10.203], [2.687, 5.041, 9.845], [9.328, 3.363, 12.577], [10.055, 2.446, 8.889], [4.059, 4.326, 5.938], [10.076, 6.903, 7.73], [2.258, 6.378, 10.615], [8.176, 2.252, 12.373], [9.13, 8.247, 5.852], [6.52, 6.773, 7.693], [8.006, 0.011, 5.784], [4.97, 7.85, 11.128], [5.602, 4.932, 5.873], [1.937, 6.441, 5.631], [1.498, 7.393, 9.616], [5.473, 0.71, 6.521], [8.554, 8.79, 13.348], [7.048, 4.171, 7.925], [7.392, 8.83, 14.446], [9.766, 10.467, 7.637], [8.907, 0.197, 9.969], [5.39, 8.072, 9.595], [1.871, 2.333, 9.897], [3.244, 1.664, 9.382], [5.306, 5.126, 9.532], [8.608, 7.399, 12.375], [3.003, 5.303, 5.093], [2.064, 6.485, 7.256], [9.753, -0.146, 11.295], [5.82, 3.546, 12.507], [4.256, 2.911, 9.427], [7.835, 6.2, 15.089], [3.913, 1.186, 6.365], [7.68, 6.839, 11.147], [6.785, 4.404, 9.526], [4.848, 9.214, 11.945], [6.166, 6.926, 11.824], [9.46, 9.825, 6.147], [7.771, 5.406, 10.389], [7.665, 1.368, 7.978], [1.809, 9.397, 5.888], [7.928, 7.857, 9.892], [6.841, 5.403, 6.87], [6.835, 9.361, 7.897], [10.783, 9.113, 11.3], [0.354, 2.437, 10.357], [6.793, 7.977, 8.752], [0.389, 10.054, 5.363], [3.007, 0.001, 5.655], [4.525, 0.308, 11.816], [3.948, 2.685, 5.646], [3.929, 4.43, 9.005], [1.074, 7.456, 8.091], [0.328, 6.162, 5.326], [9.141, 1.09, 8.653], [9.542, 6.713, 6.204], [3.772, 0.79, 13.124], [3.537, 4.511, 7.419], [3.713, 0.511, 10.399], [5.964, 1.021, 11.651], [10.264, 3.654, 11.267], [3.166, 1.264, 7.81], [1.465, 8.93, 7.451], [10.221, 3.287, 13.949], [3.565, 7.085, 11.259], [2.218, 7.992, 5.126], [2.094, 8.694, 14.068], [6.667, 2.452, 11.715], [8.254, 5.712, 6.09], [10.645, 1.209, 11.426], [6.946, 0.243, 7.027], [4.196, 6.958, 16.454], [10.933, 8.4, 23.271], [3.93, 1.902, 21.702], [9.178, 4.306, 23.697], [9.182, 0.492, 22.182], [10.928, 1.904, 21.699], [5.68, 0.492, 22.185], [7.454, 2.131, 19.593], [9.232, 0.707, 20.019], [3.93, 7.15, 21.685], [2.181, 9.544, 23.703], [9.096, 8.472, 19.734], [9.184, 9.548, 23.703], [10.932, 4.623, 21.883], [7.432, 8.401, 23.275], [7.43, 9.877, 21.893], [2.183, 5.738, 22.165], [7.346, 8.849, 17.969], [9.196, 3.304, 19.789], [5.678, 9.548, 23.708], [5.757, 8.534, 19.762], [10.936, 7.15, 21.683], [3.932, 3.156, 23.283], [7.431, 3.159, 23.278], [9.179, 1.862, 23.654], [3.952, 2.292, 19.469], [10.93, 3.157, 23.281], [10.933, 9.877, 21.887], [5.647, 0.719, 19.935], [7.482, 7.848, 16.169], [9.181, 4.685, 18.22], [5.683, 1.86, 23.659], [5.76, 3.241, 19.544], [7.379, 7.318, 19.549], [2.181, 0.491, 22.181], [0.992, 8.241, 15.717], [9.122, 5.951, 20.006], [2.181, 7.102, 23.641], [10.774, 7.23, 19.585], [2.182, 4.3, 23.699], [10.589, 2.439, 16.015], [3.611, 8.943, 18.671], [5.75, 6.02, 20.054], [7.431, 4.624, 21.877], [9.184, 7.108, 23.636], [7.426, 1.903, 21.698], [3.933, 4.621, 21.885], [4.149, 7.291, 19.669], [9.182, 5.741, 22.163], [10.742, 6.057, 17.99], [5.683, 4.305, 23.699], [7.66, 3.264, 17.786], [3.931, 8.399, 23.273], [2.072, 0.733, 20.016], [9.22, 9.869, 18.283], [2.177, 1.857, 23.656], [9.551, 4.292, 16.193], [11.082, 6.483, 14.528], [10.8, 0.874, 17.889], [7.433, 7.154, 21.684], [5.291, 8.182, 16.566], [2.167, 3.325, 19.8], [11.231, 8.851, 18.517], [7.51, 0.753, 18.071], [7.565, 6.141, 17.834], [5.685, 7.107, 23.636], [1.914, 2.112, 15.564], [5.498, 9.996, 18.251], [3.931, 9.875, 21.889], [2.204, 6.335, 19.916], [5.651, 0.506, 16.235], [5.682, 5.74, 22.164], [10.924, 2.159, 19.586], [7.183, 1.776, 16.239], [3.866, 3.506, 17.816], [8.466, 4.738, 12.972], [4.902, 5.82, 15.548], [3.488, 0.702, 15.209], [2.126, -0.252, 18.238], [9.443, 8.534, 16.597], [8.583, 10.074, 12.391], [2.589, 7.111, 16.348], [10.93, 3.401, 17.898], [2.196, 4.825, 18.141], [10.018, 8.727, 14.049], [3.814, 0.871, 17.973], [6.221, 4.94, 13.99], [4.217, 6.192, 17.95], [0.891, 7.911, 12.75], [2.055, 9.86, 16.292], [1.238, 6.208, 11.856], [5.756, 4.503, 17.552], [6.299, 3.415, 15.554], [8.993, 1.247, 15.743], [9.556, 5.314, 14.54]]}, "notes_on_the_results": {"known_limit": "Where our DFT code holds a lanthanide's 4f shell in the core, it uses pslibrary's PAW files with an added f projector. That projector was set by agreement with VASP, so a repeat in VASP isn't wholly independent. "}, "run_times": ["melt and quench of 2 cells with the learned potential PET-MAD, 64 runs (166 atoms): 2,540 to 7,335 s each on 4 vCPUs (AMD EPYC, Intel Xeon).", "r²SCAN relaxation in our DFT code, 127 runs (166 atoms): 110 to 2,167 s each on 16 vCPUs (AMD EPYC, Intel Xeon).", "HSE06 single point in our DFT code, 3 runs (166 atoms): 571 to 743 s each on 16 vCPUs (AMD EPYC)."]}